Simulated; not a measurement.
{"formula": "YBO2Se", "space_group": "Cmc2_1", "property": "Raman spectrum", "method": {"name": "harmonic modes at Γ, from force constants, Born charges and Raman tensors by perturbation theory in r²SCAN, with Placzek's formula for a powder's areas at 532 nm and 300 K, off resonance", "program": "The DFT code, with our own scripts for the modes, their symmetries and their areas", "known_error": "In our tests on 40 insulators, half of 110 measured Raman lines were met within 1.4%, and nine in ten within 7%; the line of largest area was the one that is measured strongest in 8 of 10 crystals (whose spectra we took from memory), and no efficiency was set against a measured one."}, "notes": ["Strongest means of largest area. Widths aren't calculated, and a narrow line may stand taller.", "Only a few kinds of bond are examined in naming a mode's motion, so it may also stretch others.", "The remaining notes are on the crystal's structure and ground state.", "The gap in r²SCAN is typically 20 to 30% too narrow, by our tests."], "caution": "Some of these results are doubtful; see the notes after them.", "values": {"lines_allowed_by_symmetry": 27, "strongest_line_cm-1": 188, "strongest_line_percent_of_area": 39, "strongest_line_efficiency_1e-9_per_cm_per_sr": 100, "total_efficiency_1e-9_per_cm_per_sr": 270, "lines": [{"frequency_cm-1": 80, "symmetry": "B1", "area_percent_of_strongest": 2, "kinetic_energy_and_motion": "O 66%, B 21%"}, {"frequency_cm-1": 92, "symmetry": "A2", "area_percent_of_strongest": 5, "kinetic_energy_and_motion": "Y 56%, Se 27%, O 16%"}, {"frequency_cm-1": 96, "symmetry": "B2", "area_percent_of_strongest": 10, "kinetic_energy_and_motion": "Se 92%"}, {"frequency_cm-1": 103, "symmetry": "A1", "area_percent_of_strongest": 2, "kinetic_energy_and_motion": "Se 63%, Y 26%"}, {"frequency_cm-1": 120, "symmetry": "A1", "area_percent_of_strongest": 37, "kinetic_energy_and_motion": "Se 92%"}, {"frequency_cm-1": 130, "symmetry": "B2", "area_percent_of_strongest": 6, "kinetic_energy_and_motion": "Y 89%"}, {"frequency_cm-1": 141, "symmetry": "A2", "area_percent_of_strongest": 2, "kinetic_energy_and_motion": "O 98%"}, {"frequency_cm-1": 163, "symmetry": "B2", "area_percent_of_strongest": "<1", "kinetic_energy_and_motion": "Se 62%, Y 30%"}, {"frequency_cm-1": 174, "symmetry": "B1", "area_percent_of_strongest": "<1", "kinetic_energy_and_motion": "O 89%"}, {"frequency_cm-1": 175, "symmetry": "A2", "area_percent_of_strongest": 11, "kinetic_energy_and_motion": "O 68%, Y 24%"}, {"frequency_cm-1": 188, "symmetry": "A1", "area_percent_of_strongest": 100, "kinetic_energy_and_motion": "Y 90%"}, {"frequency_cm-1": 189, "symmetry": "B1", "area_percent_of_strongest": 9, "kinetic_energy_and_motion": "Se 56%, Y 44%"}, {"frequency_cm-1": 202, "symmetry": "A2", "area_percent_of_strongest": 18, "kinetic_energy_and_motion": "Se 73%, Y 18%"}, {"frequency_cm-1": 212, "symmetry": "A1", "area_percent_of_strongest": "<1", "kinetic_energy_and_motion": "O 47%, Y 33%, B 20%"}, {"frequency_cm-1": 246, "symmetry": "B2", "area_percent_of_strongest": "<1", "kinetic_energy_and_motion": "O 57%, Y 28%"}, {"frequency_cm-1": 369, "symmetry": "A1", "area_percent_of_strongest": 3, "kinetic_energy_and_motion": "O 91%"}, {"frequency_cm-1": 446, "symmetry": "B2", "area_percent_of_strongest": 7, "kinetic_energy_and_motion": "O 94%"}, {"frequency_cm-1": 637, "symmetry": "A2", "area_percent_of_strongest": "<1", "kinetic_energy_and_motion": "B 90%"}, {"frequency_cm-1": 691, "symmetry": "A1", "area_percent_of_strongest": 7, "kinetic_energy_and_motion": "O 71%, B 28%"}, {"frequency_cm-1": 697, "symmetry": "B1", "area_percent_of_strongest": 2, "kinetic_energy_and_motion": "B 71%, O 29%"}, {"frequency_cm-1": 734, "symmetry": "B2", "area_percent_of_strongest": "<1", "kinetic_energy_and_motion": "O 87%"}, {"frequency_cm-1": 761, "symmetry": "A1", "area_percent_of_strongest": 12, "kinetic_energy_and_motion": "O 88%"}, {"frequency_cm-1": 1119, "symmetry": "B2", "area_percent_of_strongest": "<1", "kinetic_energy_and_motion": "O 100%; stretches B–O"}, {"frequency_cm-1": 1228, "symmetry": "A1", "area_percent_of_strongest": "<1", "kinetic_energy_and_motion": "B 53%, O 47%; stretches B–O"}, {"frequency_cm-1": 1250, "symmetry": "B2", "area_percent_of_strongest": "<1", "kinetic_energy_and_motion": "B 87%; stretches B–O"}, {"frequency_cm-1": 1465, "symmetry": "B2", "area_percent_of_strongest": "<1", "kinetic_energy_and_motion": "B 72%, O 28%; stretches B–O"}, {"frequency_cm-1": 1496, "symmetry": "A1", "area_percent_of_strongest": 21, "kinetic_energy_and_motion": "B 71%, O 29%; stretches B–O"}], "optical_modes_by_where_symmetry_allows_them": {"Raman": "5A2", "Raman and infrared": "9A1 + 4B1 + 9B2"}, "mean_electronic_permittivity": 3.93}, "structure": {"cell": {"a": 5.635, "b": 16.49, "c": 4.18}, "sites": [["Y", "4a", 0, 0.1805, 0], ["B", "4a", 0, 0.0403, 0.4118], ["O", "4a", 0, 0.0315, 0.0808], ["O", "4a", 0, 0.116, 0.5155], ["Se", "4a", 0, 0.31, 0.5076]], "relaxed_in": "r²SCAN", "starting_structure": "a calculated one from the Open Quantum Materials Database"}, "ground_state": {"method": "r²SCAN", "program": "dft", "energy_above_hull_meV_per_atom": 0, "magnetic_order": "none"}, "notes_on_the_results": {"notes": ["In the vibration at 188 cm⁻¹, with the largest move of an atom taken as 0.1 Å, the first-order changes of length include +0.02 to +0.11 Å for Y–O (2.29 to 2.48 Å long, and changing most at 2.48) and −0.10 to 0.00 Å for Y–Se (2.82 to 3.01 Å long, and changing most at 2.97).", "For the three strongest lines, the sites with at least 15% of the kinetic energy are: Y (90%) in the A1 line at 188 cm⁻¹; Se (92%) in the A1 line at 120 cm⁻¹; B (71%) and O2 (29%) in the A1 line at 1496 cm⁻¹. An element's sites are numbered in the structure's order.", "Polar modes are given at their transverse frequencies, with only the Raman area that is scattered within about 15 cm⁻¹ of those. Their longitudinal and oblique waves scatter at other frequencies, up to 1587 cm⁻¹, and are left out of the lines, the total and the shares.", "In its harmonic spectrum, by frozen waves, a mode at Γ or on the zone's boundary is too soft, beside the calculation's noise, to be sure of its frequency or that it's real."]}, "run_times": {"this_property": ["r²SCAN DFPT Γ-point phonons, permittivity and Born charges with their ground state (10 atoms, 48 k-points, further k-points of its own for the field's response): 30 s on 16 vCPUs (AMD EPYC).", "r²SCAN DFPT Raman tensors and χ⁽²⁾ with their ground state (10 atoms, 36 k-points, 252-point k-mesh for the density and further k-points of its own for the field's response): 1.7 min on 16 vCPUs (AMD EPYC).", "Together these used 36 vCPU-minutes."]}}